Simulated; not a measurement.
{"formula": "Sc5Al4", "space_group": "P6_3/mcm", "property": "magnetic ordering temperature, exchange couplings and magnons", "method": {"name": "r²SCAN linear response, with a classical Monte Carlo", "program": "The DFT code and UppASD 6.0.2"}, "notes": ["The spins are turned slightly, with all the electrons free to relax, and the energy is mapped on E = −Σ J e·e over pairs of unit vectors, so a positive J favours parallel spins.", "The model leaves out anisotropy, which can hold a collinear order against a small gain.", "The Curie–Weiss temperature is much rougher than an ordering temperature, and can have the wrong sign where couplings compete.", "A coupling's neighbours are the number of such pairs that an atom of its first site has, on average.", "An element's sites are numbered as they come in the structure."], "caution": "Some of these results are doubtful; see the notes after them.", "structure": {"cell": {"a": 8.426, "c": 5.979}, "sites": [["Sc", "4d", "1/3", "2/3", 0], ["Sc", "6g", 0.2921, 0, 0.25], ["Al", "2b", 0, 0, 0], ["Al", "6g", 0.6336, 0, 0.25]], "relaxed_in": "r²SCAN", "starting_structure": "a calculated one from the Alexandria database"}, "values": {"curie_temperature_K": null, "mean_field_temperature_K": null, "curie_weiss_temperature_K": 20, "model_keeps_the_order": false, "magnon_bandwidth_meV": null, "mean_spins_with_what_they_induce_μB": {"Sc1": 0.19, "Sc2": 0.11}, "chief_couplings": [{"pair": "Sc1–Sc1", "distance_Å": 2.99, "neighbours": 2, "J_meV": 0.32}, {"pair": "Sc1–Sc1", "distance_Å": 4.86, "neighbours": 3, "J_meV": 0.76}, {"pair": "Sc1–Sc1", "distance_Å": 5.98, "neighbours": 2, "J_meV": -0.38}, {"pair": "Sc1–Sc1", "distance_Å": 8.97, "neighbours": 2, "J_meV": 0.21}, {"pair": "Sc1–Sc2", "distance_Å": 3.35, "neighbours": 6, "J_meV": 0.7}, {"pair": "Sc1–Sc2", "distance_Å": 5.65, "neighbours": 6, "J_meV": 0.06}, {"pair": "Sc2–Sc2", "distance_Å": 3.87, "neighbours": 4, "J_meV": 0.0}, {"pair": "Sc2–Sc2", "distance_Å": 5.19, "neighbours": 4, "J_meV": 0.1}]}, "ground_state": {"method": "r²SCAN", "program": "dft", "energy_above_hull_meV_per_atom": 50, "magnetic_order": "ferromagnetic", "kind_of_order_is_decided_in_this_method": false}, "notes_on_the_results": {"notes": ["No d or f shell in it has a moment of over 0.25 μB, so the model takes the atoms with the largest moments for its spins. Such moments needn't act as rigid spins, so its temperatures may be far off.", "In this calculation it is a metal.", "All of one atom's couplings add up to: Sc1 +6.74, Sc2 +3.74 meV. The model fades them out between 12 and 24 Å, and each sum is of the faded ones, though the chief couplings are given whole.", "Cooled in UppASD, the model ends in a spiral with a period of about 13 Å, 0.11 meV per spin below this order. That gain is 4.3% of the cooled state's energy. In that state the Sc1–Sc2 pairs at 3.35 Å that are parallel in this order have a mean cosine of +0.76, and the Sc1–Sc1 pairs at 5.98 Å that are parallel in this order have a mean cosine of −0.96.", "In a classical Monte Carlo (UppASD) the cooled state orders at 16 K, against 23 K in mean field. Since that state isn't the collinear order that was calculated, neither of its temperatures is given as a value. Couplings from small turns may not hold so far from the calculated order, so they suggest only that turning some spins would lower it. Moments this small change their size as they turn, which the model leaves out, so the temperatures may be wrong by a factor of two or more.", "The response is on a k-mesh of 324 points, with a smearing of 0.1 eV.", "A metal's distant couplings converge slowly. In our test on 142 metals of up to 16 atoms, by the force theorem, a k-mesh 1.5 times as fine, with the couplings faded out by 36 Å, changed the mean-field temperature by a median 1%. It changed those stiffnesses and magnon speeds that we would give as values by a median 3%, and one in ten by over 14%, and it reversed the order's stability against small turns in 9 of the metals.", "The remaining notes are on the crystal's structure and ground state.", "The magnetic order is undecided, since the lowest states are too close to rank with confidence. DFT often gives a metal weak moments that the real one lacks, so this one's may not be real."]}, "run_times": {"this_property": ["r²SCAN single point (18 atoms, 80 k-points, spin-polarised, light settings): 19 s on 4 vCPUs (AMD EPYC).", "r²SCAN single point with exchange couplings (18 atoms, 324 k-points, spin-polarised): 17 min on 16 vCPUs (Intel Xeon).", "UppASD, classical Heisenberg Monte Carlo temperature scan with the model's ground state (10 spins and 7,814 couplings per cell, supercells of some thousands of spins): 11 min on 4 vCPUs (AMD EPYC).", "Together these used 5.2 vCPU-hours."]}}